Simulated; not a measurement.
{"formula": "Y2NiRh3Ga4", "space_group": "P-4m2", "property": "optical response and colour of a metal", "method": {"name": "r²SCAN", "program": "dft", "known_error": "In our tests on 21 metals, its reflectance near 633 nm missed the measured one by 4 percentage points in the median, but by 19 to 28 in copper, TiN and AuAl₂, and in an earlier test by 38 in VN."}, "notes": ["The spectrum is that of independent particles, without local fields or spin–orbit coupling. The free electrons' damping isn't calculated, but taken as 0.1 eV. The transitions between bands are smeared by 0.1 eV, and their lifetimes, which would smooth peaks and dips, are left out.", "A reflectance is a flat surface's at normal incidence, and the colour is that of its mirror reflection in daylight. They and ε are means over polarisations. The film is free-standing and has that mean ε, and the sunlight is AM1.5G. The sphere is far smaller than the wavelength, and a value for a range is a mean over photon energy.", "The lowest plasmon is taken as the first energy at which ε₁ rises through zero with an ε₂ under 2, or under 5 if that zero is sharp. The strongest peak of energy loss can lie far higher. Over 8 eV ε₁ often grazes zero, so the plasmon can be many eV wide, and another zero could have counted. Its energy hasn't been tested against measurement."], "structure": {"cell": {"a": 4.092, "c": 10.331}, "sites": [["Y", "2g", 0, 0.5, 0.2432], ["Ni", "1a", 0, 0, 0], ["Rh", "1b", 0.5, 0.5, 0], ["Rh", "2g", 0, 0.5, 0.6373], ["Ga", "1c", 0.5, 0.5, 0.5], ["Ga", "1d", 0, 0, 0.5], ["Ga", "2g", 0, 0.5, 0.8748]], "relaxed_in": "r²SCAN", "starting_structure": "a calculated one from the Alexandria database"}, "values": {"unscreened_plasma_energy_of_free_electrons_eV": 4.49, "least_unscreened_plasma_energy_over_polarisations_eV": 3.72, "polarisation_of_plasmon_and_onset": "across c", "lowest_plasmon_eV": 14.13, "interband_onset_eV": null, "reflectance_percent": {"450 nm": 55, "550 nm": 55, "633 nm": 56, "650 nm": 57}, "permittivity_at_633_nm": {"ε1": -4.9, "ε2": 15}, "interband_ε2": {"0.5 eV": 94, "0.75 eV": 57, "1 eV": 39, "1.25 eV": 26, "1.5 eV": 19, "2 eV": 15, "3 eV": 11, "5 eV": 6.3}, "plasmonic_quality_−ε1/ε2_at_633_nm": 0.33, "colour_CIELAB": {"L*": 79, "a*": 1, "b*": 0, "C*": 1}, "sunlight_absorbed_by_an_opaque_piece_percent": 36, "daylight_through_a_10_nm_film_percent": 29, "width_of_hyperbolic_range_eV": 0.0, "absorption_of_a_small_sphere_in_water_um2_per_um3": {"400 to 700 nm": 20, "700 to 1350 nm": 5.2}, "mean_interband_ε2_from_800_to_2500_nm": 43}, "ground_state": {"method": "r²SCAN", "program": "dft", "energy_above_hull_meV_per_atom": 39, "magnetic_order": "none"}, "notes_on_the_results": {"notes": ["The free electrons' plasma energy is 4.49 eV (4.8 across c and 3.7 along c). The plasmon is given for light polarised across c, where the crystal conducts best. That polarisation's ε₁ first rises through zero at 4.00 eV, but with an ε₂ of 5.1 that is too damped to count as a plasmon. The lowest zero that is sharp, or has little loss, is the plasmon at 14.13 eV.", "Up to 8 eV, the mean ε₂ of the transitions between bands has local peaks of 7.3 at 4.4 eV and 6.5 at 7.4 eV. For light polarised across c, the ε₂ of the transitions between bands is already over 1 at 0.3 eV, the lowest energy that is looked at, so no onset is given. A clear window, in which it stays under 1 just above the plasmon, is looked for only where the plasmon lies under 5 eV.", "At 633 nm, depending on the polarisation, it reflects 59% across c and 50% along c, a contrast of 9 points.", "Between 0.5 and 5 eV, a small sphere of it in water absorbs with its most prominent peak at 3.84 eV, where its cross-section for each volume is 59 μm² per μm³ and ε is −1.1 + 5.5i for the polarisation that absorbs most. The sphere's plasmon needs ε₁ near −3.5 and a small ε₂.", "From 5.26 eV to 6.21 eV, ε₁ is negative for one polarisation and positive for another, and that is the widest of several such stretches. But to count as hyperbolic it has to be larger in size than ε₂ in both, and no such range is 0.05 eV wide. Within that stretch it comes nearest at 5.67 eV, where ε is 0.97 + 5.6i across c and −0.90 + 5.3i along c."]}, "run_times": {"this_property": ["r²SCAN single point with independent-particle optics (10 atoms, 384 k-points, 192-point k-mesh for the optics, 158 bands, k·p interpolation between the k-points): 1.9 min on 4 vCPUs (AMD EPYC)."]}}